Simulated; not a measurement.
{"formula": "MgScCrS4", "space_group": "Imma", "property": "lattice thermal conductivity", "of": {"temperature_K": 300}, "method": {"name": "the phonons' Boltzmann equation with three-phonon, four-phonon and isotope scattering but none by spins, and wave-like tunnelling between branches, on forces from r²SCAN", "program": "The DFT code, phono3py 4.13 and FourPhonon 1.3, with our own scripts for the force constants", "known_error": "In our test of r²SCAN near 300 K on 44 crystals that are bonded in three dimensions, it lay typically 13% above single crystals' measured values and 50% above polycrystals', and one in ten was off by a factor of 2. None of those was a metal or a magnet, or held hydrogen."}, "notes": ["The conductivity is a mean over directions, for the perfect lattice as it is at 0 K, whether or not that survives to this temperature.", "The force constants were fitted to the forces in 50 randomly displaced supercells, with Born charges found by perturbation theory with PBEsol+U, on the crystal as relaxed in that, with a U of 2.8 eV on Cr.", "The forces are those of the antiferromagnetic state that was calculated, at 0 K. Heat that the spins carry is left out, and so is their scattering of phonons. That scattering would lower the lattice's part, above all where the spins are disordered. In our test at 300 K, MnF₂, MnO and MnTe, and NiO and Fe₂O₃ with a U, came out at 0.7 to 1.4 times their measured conductivities, but Cr₂O₃ at 3.4 times.", "The strongest bonds set the cubic forces' share, which says little of a loosely held atom.", "The carriers' medians are weighted by the heat that each mode carries, and that of the free path needn't be the product of the other two. These medians follow whichever modes still carry the heat, so more scattering can raise them.", "Branches are counted from the lowest at each wavevector.", "The phonons' mesh has 630 wavevectors, and a listed mode's share of the heat is that of all its equivalent wavevectors together. The modes nearest Γ also stand for the longer waves that the mesh misses, so their shares, and those of the lowest frequencies, depend on the mesh.", "Tunnelling between branches is in the conductivity, and is left out of the shares of the heat and of the medians.", "The crystal is taken as perfectly ordered, and any mixing of its elements on one kind of site, as in a solid solution, would usually lower the conductivity, and greatly if their masses differ widely.", "An element's sites are numbered in the order in which the structure lists them.", "The heat capacity and the diffusivity too are the vibrations' alone.", "Wavevectors q are in the reciprocal axes of the conventional cell.", "The remaining notes are on the crystal's structure and ground state.", "r²SCAN can choose the wrong magnetic order, or give one to a crystal that really has none."], "caution": "The crystal's structure or ground state is in some doubt; see the notes after the results.", "values": {"conductivity_W_per_m_K": 13, "conductivity_by_axis_W_per_m_K": {"a": 14, "b": 13, "c": 13}, "isotopically_pure_conductivity_W_per_m_K": 14, "conductivity_in_100_nm_grains_W_per_m_K": 6.0, "conductivity_by_axis_within_one_100_nm_grain_W_per_m_K": {"a": 6.3, "b": 6.2, "c": 5.4}, "frequency_below_which_heat_is_carried_in_100_nm_grains_cm-1": {"50%": 79, "90%": 215}, "percent_of_heat_by_the_lowest_three_branches_in_100_nm_grains": 64, "lattice_thermal_diffusivity_mm2_per_s": 7.4, "isochoric_heat_capacity_MJ_per_m3_K": 1.81, "heat_carriers": {"median_free_path_nm": 140, "median_speed_km_per_s": 3.4, "median_lifetime_ps": 38, "percent_of_heat_capacity_that_carries_half_the_heat": 0.62}, "frequency_below_which_heat_is_carried_cm-1": {"50%": 54, "90%": 146}, "percent_of_heat_by_frequency_cm-1": {"0 to 25": 14, "25 to 50": 32, "50 to 75": 25, "75 to 100": 11, "100 to 125": 4, "125 to 150": 4, "150 to 175": 3, "175 to 200": 2, "200 to 225": 1, "over 225": 4}, "percent_of_heat_by_branch": {"1": 23, "2": 39, "3": 20, "4": 1, "5": 2, "6": 2, "7 to 42": 13}, "modes_that_carry_the_most_heat": [{"branch": 2, "at": "q = (0, 0, 1/5)", "equivalent_wavevectors": 2, "frequency_cm-1": 24, "speed_km_per_s": 3.6, "lifetime_ps": 340, "percent_of_heat": 3.2}, {"branch": 2, "at": "q = (1/9, 0, 0)", "equivalent_wavevectors": 2, "frequency_cm-1": 19, "speed_km_per_s": 3.8, "lifetime_ps": 450, "percent_of_heat": 3.2}, {"branch": 2, "at": "q = (0, 1/7, 0)", "equivalent_wavevectors": 2, "frequency_cm-1": 23, "speed_km_per_s": 3.6, "lifetime_ps": 320, "percent_of_heat": 3.0}, {"branch": 2, "at": "q = (1/9, 1/7, 1/5)", "equivalent_wavevectors": 8, "frequency_cm-1": 39, "speed_km_per_s": 3.7, "lifetime_ps": 100, "percent_of_heat": 2.9}, {"branch": 1, "at": "q = (1/9, 1/7, 0)", "equivalent_wavevectors": 4, "frequency_cm-1": 30, "speed_km_per_s": 3.5, "lifetime_ps": 200, "percent_of_heat": 2.8}, {"branch": 1, "at": "q = (0, 0, 1/5)", "equivalent_wavevectors": 2, "frequency_cm-1": 23, "speed_km_per_s": 3.5, "lifetime_ps": 320, "percent_of_heat": 2.8}, {"branch": 3, "at": "q = (1/9, 0, 1/5)", "equivalent_wavevectors": 4, "frequency_cm-1": 53, "speed_km_per_s": 6.4, "lifetime_ps": 51, "percent_of_heat": 2.4}, {"branch": 3, "at": "q = (1/9, 1/7, 1/5)", "equivalent_wavevectors": 8, "frequency_cm-1": 66, "speed_km_per_s": 5.9, "lifetime_ps": 30, "percent_of_heat": 2.1}], "heat_capacity_weighted_anharmonic_linewidth_percent_of_frequency": 0.83, "cubic_forces_at_classical_thermal_displacements_percent_of_harmonic": 18, "four_phonon_percent_of_heat_carrying_phonons_scattering": 5, "tunnelling_percent_of_conductivity": 2}, "structure": {"cell": {"a": 7.35, "b": 7.394, "c": 10.421}, "sites": [["Mg", "4e", 0, 0.25, 0.6237], ["Sc", "4a", 0, 0, 0], ["Cr", "4c", 0.25, 0.25, 0.25], ["S", "8h", 0, 0.0287, 0.247], ["S", "8i", 0.2386, 0.25, 0.0162]], "relaxed_in": "r²SCAN", "starting_structure": "a calculated one from the Materials Project"}, "ground_state": {"method": "r²SCAN", "program": "dft", "energy_above_hull_meV_per_atom": 27, "magnetic_order": "antiferromagnetic"}, "notes_on_the_results": {"notes": ["The conductivity would be 6% higher without four-phonon scattering, and unchanged in the relaxation-time approximation.", "Our own correction for the longest sound waves, which phono3py's mesh samples poorly, gives 15% of the conductivity.", "The grains' walls are taken to scatter every phonon. The conductivity in grains includes 0.28 W/(m K) of tunnelling, which was calculated again with the walls' scattering added to the modes' widths. The values by axis within one grain include tunnelling.", "By the fitted force constants, the lowest optical mode at Γ is 105 cm⁻¹, with 51% of its kinetic energy on Sc and 40% on S (32% on S2); and the lowest mode of the waves that double the cell, at q = (1/2, 0, 1/2), is 61 cm⁻¹, moving the atoms mostly along b, with 52% of its kinetic energy on S (41% on S2 and 11% on S1) and 36% on Sc. A mode can be low because its atoms are heavy, so these shares needn't show which atom is held most loosely.", "A separate calculation of its harmonic spectrum, by frozen waves, found no imaginary mode at its own wavevectors.", "The remaining notes are on the crystal's structure and ground state.", "Without a U, the gap in r²SCAN of a compound with moments on an open d shell can be several times too narrow."]}, "run_times": {"this_property": ["Drawing of randomly displaced supercells: 2 s on 4 vCPUs (Intel Xeon).", "r²SCAN single point, 37 runs (spin-polarised): from 26 s (84 atoms, 4 k-points) to 2.8 min (140 atoms, 9 k-points) on 16 vCPUs, summing to 47 min.", "r²SCAN single point, 15 runs (spin-polarised): from 80 s (84 atoms, 6 k-points) to 14 min (112 atoms, 4 k-points) on 4 vCPUs, summing to 46 min.", "r²SCAN single point, 2 runs (spin-polarised): 5 s (140 atoms, 3 k-points) and 5 s (112 atoms, 6 k-points) on one H100 GPU.", "PBEsol+U single point, 2 runs (28 atoms, spin-polarised): 42 s (3×3×3 k-mesh) and 57 s (72 k-points) on 4 vCPUs (Intel Xeon).", "PBEsol+U relaxation (28 atoms, 3×3×3 k-mesh, spin-polarised, 6 steps): 54 s on 4 vCPUs (AMD EPYC).", "PBEsol+U single point with band energies, 3 runs (28 atoms, 72 k-points, spin-polarised): from 18 s (bands at 7 k-points) to 21 s (bands at 43 k-points) on 16 vCPUs (AMD EPYC), summing to 59 s.", "PBEsol+U DFPT permittivity and Born charges with their ground state (28 atoms, 36 k-points, further k-points of its own for the field's response, spin-polarised): 4.5 min on 16 vCPUs (AMD EPYC).", "phono3py and FourPhonon, phonon Boltzmann transport with three-phonon scattering and randomly sampled four-phonon processes, after a fit of force constants to given forces (14 atoms, 630 three-phonon q-points): 4.6 min on 16 vCPUs (AMD EPYC).", "Together these used 18 vCPU-hours and 10 s of an H100."]}}